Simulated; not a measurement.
{"formula": "C6H6N6S", "space_group": "P2_1/c", "property": "refractive index and optical absorption", "method": {"name": "r²SCAN+rVV10 by independent particles, moved to HSE06's gap, without excitons, local fields, phonons or spin–orbit coupling", "program": "dft", "known_error": "In our tests on three crystals of molecules or rare-gas atoms the refractive index was 6 to 9% too high, partly because their relaxed cells are denser than the measured ones."}, "notes": ["Local fields, which are strong in a molecule or a molecular ion, would lower the index most along its bonds, and can halve the birefringence.", "The onsets rest on HSE06's gap, which is too narrow in such crystals, and leave out excitons, which lower a real edge and so take back much of that error, or reverse it. In our two tests, that gap lay 0.3 and 0.4 eV above the measured edge of absorption.", "Coordinates of k are in the reciprocal axes of the conventional cell.", "The remaining notes are on the crystal's structure and ground state.", "In a crystal of molecules, the gap in r²SCAN+rVV10 was typically 35 to 45% narrower than by G₀W₀ in our tests."], "structure": {"cell": {"a": 13.262, "b": 8.017, "c": 7.517, "beta": 101.63}, "sites": [["C", "4e", 0.0727, 0.0775, 0.315], ["C", "4e", 0.1512, 0.0106, 0.2412], ["C", "4e", 0.2537, 0.7461, 0.1472], ["C", "4e", 0.2766, 0.5802, 0.1818], ["C", "4e", 0.3421, 0.1054, 0.2904], ["C", "4e", 0.365, 0.5025, 0.6385], ["H", "4e", -0.0058, 0.035, 0.2986], ["H", "4e", 0.2253, 0.4762, 0.1846], ["H", "4e", 0.3181, 0.0367, 0.0095], ["H", "4e", 0.3658, 0.2327, 0.2681], ["H", "4e", 0.3857, 0.0635, 0.422], ["H", "4e", 0.4462, 0.0101, 0.1346], ["N", "4e", 0.1091, 0.2128, 0.4139], ["N", "4e", 0.2061, 0.2323, 0.408], ["N", "4e", 0.233, 0.1123, 0.3012], ["N", "4e", 0.3466, 0.6786, 0.6629], ["N", "4e", 0.3802, 0.5636, 0.2169], ["N", "4e", 0.4228, 0.7103, 0.2081], ["S", "4e", 0.1375, 0.6502, 0.5819]], "relaxed_in": "r²SCAN+rVV10", "starting_structure": "a measured one from the Crystallography Open Database"}, "values": {"refractive_index_at_long_wavelengths": 1.79, "electronic_permittivity": 3.19, "refractive_index_at_589_nm": 1.82, "refractive_index_at_589_nm_by_polarisation": {"nearly perpendicular to the ab plane": 1.66, "along b": 1.9, "at 5° from a": 1.9}, "birefringence_at_long_wavelengths": 0.226, "birefringence_at_589_nm": 0.242, "abbe_number": 30, "onset_of_direct_absorption_at_1_per_μm_eV": 4.79, "onset_above_band_gap_eV": 0.01, "onset_of_direct_absorption_at_10_per_μm_eV": 4.97, "direct_absorption_at_589_nm_per_μm": 0, "efficiency_of_an_ideal_solar_cell_0.5_μm_thick_by_direct_absorption_percent": 0.0}, "ground_state": {"method": "r²SCAN+rVV10", "program": "dft", "energy_above_hull_meV_per_atom": 334, "magnetic_order": "none"}, "notes_on_the_results": {"notes": ["Every transition is moved up by 0.94 eV, which makes the least direct gap 4.77 eV, as in HSE06. That is also its band gap.", "The transition across r²SCAN+rVV10's least direct gap, at the zone-boundary point k = (0.5, 0.5, 0), is weak: its Kane energy 2|p|²/m is 0.11 eV, as a mean over polarisations. Several states lie at each end, and the Kane energy is summed over those at one end. The first transition at that point whose mean Kane energy is 1 eV or more lies 0.22 eV higher.", "Some polarisation reaches 1 per μm at 4.77 eV, and at 4.89 eV all of them do, a spread of 0.11 eV. The first polarisation lies nearly perpendicular to the ab plane and the last perpendicular to the bc plane, 72° apart.", "Up to 12 eV, the mean ε₂, smoothed by 0.1 eV, has peaks of 3.3 at 5.2 eV, 3.6 at 6.3 eV and 3.3 at 7.9 eV.", "The remaining notes are on the crystal's structure and ground state.", "Its volume ends 7% smaller than in the measured structure from which it began. The calculation leaves out thermal and zero-point expansion."]}, "run_times": {"this_property": ["HSE06 single point with band energies (76 atoms, 12 k-points, bands at 6 k-points): 35 s on 32 vCPUs (Intel Xeon).", "r²SCAN+rVV10 single point with independent-particle optics (76 atoms, 24 k-points, 12-point k-mesh for the optics, 319 bands, k·p interpolation between the k-points): 66 s on 16 vCPUs (Intel Xeon).", "r²SCAN+rVV10 single point with independent-particle optics (76 atoms, 24 k-points, 1 k-point for the optics, 116 empty bands): 77 s on 16 vCPUs (Intel Xeon).", "Together these used 57 vCPU-minutes."]}}